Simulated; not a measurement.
{"material": "IrGa on SiGe(110)", "family": "metallic compounds on silicon and germanium", "design": {"semiconductor": "SiGe", "face": "(110)", "contact": "IrGa"}, "name": "IrGa on SiGe(110)", "semiconductor": "SiGe", "semiconductor_face": "(110)", "contact": "IrGa", "contact_structure": "relaxed from COD 1523837", "contact_space_group": "Pm-3m", "spin": "none, so any magnetic order is left out", "terminating_element": null, "segregated_element": null, "method": "Periodic cells of alternating semiconductor and contact, each with two interfaces and its own orientation of the contact, which takes the strain. The learned potential PET-MAD chose each cell's endings and arrangement. Our DFT code then relaxed all but the semiconductor's middle in r²SCAN (PAW, 480 eV). A barrier joins r²SCAN's Fermi level to the bulk's HSE06 band edges through the electrostatic potential in that middle, with spin–orbit coupling in the valence edge. It and the interface energy are means of the cell's two interfaces. The interface energy is against the bulk semiconductor and the strained contact, whose strain energy is the learned potential's, at the chemical potentials given, and against the pure element for any added atoms. A relaxation has settled once its forces are under 0.12 eV/Å and the next step promises under 0.03 eV, or once they are under 0.35 eV/Å and two steps have gained under 0.03 eV.", "check_against_measurements": {"summary": "This method failed its comparison with measurements on such contacts. Against published barriers of 12 compound contacts on Si and Ge, half of them sputtered nitrides and most with one reading, it was 0.30 eV off (root mean square). The difference between two contacts was 0.36 eV off, which is worse than the 0.26 eV of predicting none, and had the right sign in only 7 of 18 pairs that differ by 0.2 eV or more. Three of the nitrides, including the worst miss, had an amorphous layer at the interface, which the calculation lacks, but it fails without them too. SiGe and interface energies are unchecked. So these values are this method's, and aren't known to be a real contact's.", "properties": {}}, "notes": ["every interface is clean and at 0 K; the search lets the outer 3 to 4 Å of each crystal mix, which for a reactive metal can take up most or all of the contact, as that may be only 11 Å thick", "the search is short and can miss the lowest arrangement, and the barriers have no image lowering or band bending", "the k-mesh is shifted to leave out the zone's centre, so states at a band's very edge aren't sampled; a negative barrier means that the Fermi level lies in the band, and its size is rough", "VASP supplied the band edges' small steps from the k-mesh to the true extrema, and the spin–orbit shift", "SiGe is an ordered crystal, which stands for the alloy with equal parts"], "caution": "Some of these results are doubtful; see the notes after them.", "electron_barrier_eV": 0.8, "hole_barrier_eV": 0.24, "hse06_band_gap_eV": 1.03, "interface_energy_J_per_m2": 0.3, "values_are": "means over the cells", "cells_without_a_result": 0, "barrier_standard_error_eV": 0.07, "barrier_standard_error_is": "from the 0.14 eV by which such a contact's cells usually scatter", "chemical_potentials_against_the_elements_eV": {"Si": 0.01, "Ge": 0.01, "Ir": -0.43, "Ga": -0.43}, "cells": [{"contact_face": "(100)", "contact_strains_percent": [2.4, -3.4], "area_angstrom2": 108.7, "formula": "Ga48Ge65Ir59Si65", "electron_barrier_eV": 0.82, "hole_barrier_eV": 0.21, "interface_energy_J_per_m2": 0.42, "rough_electron_barriers_at_the_semiconductors_upper_and_lower_faces_from_the_field_in_its_middle_eV": [0.72, 0.93], "k_mesh": [4, 2, 1], "largest_force_eV_per_angstrom": 0.189, "relaxation_settled": true, "thickest_mixed_layer_angstrom": 2.5, "contact_atoms": 107, "contact_atoms_over_3.6_angstrom_from_the_semiconductors": 61, "structure_from_the_learned_potential": {"lattice_angstrom": [[-7.841, 5.545, 0.0], [-3.921, -11.089, 0.0], [0.25, 2.392, 39.304]], "species": ["Ir", "Ir", "Ir", "Ir", "Ir", "Ir", "Ir", "Ir", "Ir", "Ir", "Ir", "Ir", "Ga", "Ga", "Ga", "Ga", "Ga", "Ga", "Ga", "Ga", "Ga", "Ga", "Ga", "Ga", "Ir", "Ir", "Ir", "Ir", "Ir", "Ir", "Si", "Si", "Ge", "Si", "Ir", "Ge", "Ge", "Si", "Ir", "Si", "Ge", "Si", "Ge", "Ir", "Ir", "Ge", "Ir", "Ge", "Si", "Ge", "Si", "Ge", "Si", "Si", "Ge", "Si", "Ge", "Si", "Ge", "Si", "Si", "Ge", "Si", "Ge", "Ge", "Si", "Si", "Si", "Si", "Si", "Ge", "Ge", "Ge", "Ge", "Ge", "Si", "Si", "Si", "Si", "Si", "Ge", "Ge", "Ge", "Ge", "Ge", "Si", "Si", "Si", "Si", "Si", "Ge", "Ge", "Ge", "Ge", "Ge", "Si", "Si", "Si", "Si", "Si", "Ge", "Ge", "Ge", "Ge", "Ge", "Si", "Si", "Si", "Si", "Si", "Ge", "Ge", "Ge", "Ge", "Ge", "Si", "Si", "Si", "Si", "Si", "Ge", "Ge", "Ge", "Ge", "Ge", "Si", "Si", "Si", "Si", "Si", "Ge", "Ge", "Ge", "Ge", "Ge", "Si", "Ge", "Ge", "Si", "Ge", "Si", "Ge", "Ge", "Si", "Si", "Ge", "Si", "Si", "Ge", "Ge", "Ge", "Si", "Ge", "Si", "Si", "Ir", "Ge", "Ge", "Si", "Si", "Ge", "Ge", "Ir", "Ir", "Ge", "Si", "Ir", "Si", "Si", "Ir", "Ir", "Ir", "Ir", "Ir", "Ir", "Ir", "Ir", "Ga", "Ga", "Ga", "Ga", "Ga", "Ga", "Ga", "Ga", "Ga", "Ga", "Ga", "Ga", "Ir", "Ir", "Ir", "Ir", "Ir", "Ir", "Ir", "Ir", "Ir", "Ir", "Ir", "Ir", "Ga", "Ga", "Ga", "Ga", "Ga", "Ga", "Ga", "Ga", "Ga", "Ga", "Ga", "Ga", "Ir", "Ir", "Ir", "Ir", "Ir", "Ir", "Ir", "Ir", "Ir", "Ir", "Ir", "Ir", "Ga", "Ga", "Ga", "Ga", "Ga", "Ga", "Ga", "Ga", "Ga", "Ga", "Ga", "Ga"], "cartesian_positions_angstrom": [[-1.268, -2.424, -16.735], [-3.21, 1.237, -16.654], [-6.07, -7.101, -16.639], [-4.256, -1.556, -16.686], [-5.109, -4.319, -16.612], [-6.152, 2.219, -16.648], [-9.104, -6.162, -16.604], [-4.164, -10.74, -16.638], [-8.07, -3.382, -16.549], [-2.237, -5.228, -16.595], [-3.143, -7.96, -16.547], [-7.15, -0.594, -16.497], [-5.234, 0.328, -15.205], [-2.298, -0.574, -15.155], [-7.074, -5.358, -15.116], [-3.245, -3.386, -15.099], [-5.031, -8.982, -15.059], [-8.12, 1.254, -15.083], [-8.205, -7.961, -15.063], [-9.918, -4.26, -15.015], [-7.091, 4.0, -15.05], [-9.068, -1.511, -15.019], [-4.151, -6.122, -14.899], [-5.96, -2.439, -14.91], [-1.288, -2.466, -13.795], [-3.589, 1.185, -13.58], [-6.24, -7.424, -13.553], [-7.658, -3.573, -13.465], [-11.6, -5.2, -13.415], [-3.997, -1.725, -13.029], [-6.177, -5.205, -12.564], [-5.31, 0.142, -12.513], [-8.8, -1.275, -12.534], [-2.932, -3.785, -12.382], [-3.984, -5.876, -12.388], [-4.467, -8.518, -12.236], [-1.967, -0.313, -12.301], [-9.678, -4.188, -12.283], [-8.251, -6.226, -11.962], [-8.092, 2.33, -11.84], [-6.146, -2.365, -11.769], [-3.706, 2.554, -11.606], [-6.812, 4.431, -11.492], [-7.195, 0.246, -11.278], [-10.354, -2.257, -10.965], [-3.001, -1.768, -10.51], [-1.779, -3.946, -10.136], [-5.555, 1.621, -10.095], [-3.644, -5.462, -9.995], [-5.628, -9.344, -10.058], [-8.858, -0.668, -9.819], [-5.82, -4.108, -9.812], [-7.86, -5.431, -9.851], [-7.788, 5.616, -9.615], [-9.777, -4.055, -9.403], [-1.961, -2.991, -7.993], [-3.906, -6.811, -7.871], [-5.851, 2.795, -7.957], [-3.854, -1.448, -7.978], [-5.837, -8.23, -7.913], [-5.877, -2.738, -7.858], [-7.823, -6.882, -7.906], [-9.862, -2.716, -7.506], [-7.891, -1.43, -7.737], [-7.908, 4.065, -7.815], [-3.894, -0.011, -5.989], [-7.827, -5.559, -5.897], [-0.039, -0.053, -5.879], [-3.937, -5.509, -5.865], [-7.822, 0.041, -5.871], [-5.888, -4.125, -5.886], [-5.845, 1.41, -5.95], [-1.963, -4.161, -5.879], [-1.946, 1.414, -5.942], [-9.833, -4.26, -5.747], [-5.881, -8.317, -3.921], [-5.881, -2.772, -3.921], [-9.802, -2.772, -3.921], [-1.96, -2.772, -3.921], [-5.881, 2.772, -3.921], [-3.921, -1.386, -3.921], [-7.841, -6.931, -3.921], [-7.841, 4.158, -3.921], [-3.921, -6.931, -3.921], [-7.841, -1.386, -3.921], [-3.921, -5.545, -1.96], [-3.921, 0.0, -1.96], [-7.841, 0.0, -1.96], [-11.762, -5.545, -1.96], [-7.841, -5.545, -1.96], [-1.96, 1.386, -1.96], [-5.881, -4.158, -1.96], [-9.802, -4.158, -1.96], [-1.96, -4.158, -1.96], [-5.881, 1.386, -1.96], [-1.96, -2.772, 0.0], [-5.881, -8.317, 0.0], [-5.881, 2.772, 0.0], [-9.802, -2.772, 0.0], [-5.881, -2.772, 0.0], [-3.921, -6.931, 0.0], [-3.921, -1.386, 0.0], [-7.841, -1.386, 0.0], [-7.841, 4.158, 0.0], [-7.841, -6.931, 0.0], [-11.762, -5.545, 1.96], [-3.921, -5.545, 1.96], [-7.841, -5.545, 1.96], [-7.841, 0.0, 1.96], [-3.921, 0.0, 1.96], [-1.96, -4.158, 1.96], [-1.96, 1.386, 1.96], [-5.881, 1.386, 1.96], [-9.802, -4.158, 1.96], [-5.881, -4.158, 1.96], [-9.802, -2.772, 3.921], [-1.96, -2.772, 3.921], [-5.881, -2.772, 3.921], [-5.881, 2.772, 3.921], [-5.881, -8.317, 3.921], [-7.841, 4.158, 3.921], [-3.921, -6.931, 3.921], [-7.841, -6.931, 3.921], [-7.841, -1.386, 3.921], [-3.921, -1.386, 3.921], [-7.873, -0.033, 5.929], [-0.003, 0.021, 5.88], [-3.918, 0.015, 5.864], [-7.81, -5.525, 5.85], [-3.93, -5.576, 5.931], [-9.782, -4.151, 5.928], [-1.978, -4.177, 5.879], [-5.866, -4.143, 5.891], [-5.903, 1.36, 5.831], [-1.954, 1.393, 5.89], [-5.882, 2.908, 7.634], [-7.756, -6.963, 7.751], [-3.966, -1.381, 7.802], [-5.923, -2.714, 7.826], [-7.894, 4.17, 7.819], [-2.008, -2.76, 7.816], [-3.916, -7.012, 7.894], [-7.891, -1.358, 7.961], [-5.859, -8.398, 7.918], [-9.811, -2.853, 7.984], [-5.838, 1.543, 9.5], [-7.711, -5.496, 9.605], [-3.981, 0.029, 9.733], [-1.993, -4.121, 9.772], [-5.934, -3.852, 9.892], [-1.971, 1.279, 9.881], [-7.746, 0.128, 9.943], [-9.828, -4.403, 9.918], [-0.142, -0.311, 9.996], [-3.344, -6.114, 10.042], [-3.988, -4.235, 11.373], [-6.12, 2.917, 11.518], [-9.587, -1.659, 11.584], [-5.017, -0.172, 11.84], [-6.958, -2.867, 11.839], [-2.899, -2.064, 11.824], [-7.826, -5.951, 11.917], [-8.322, 3.866, 11.983], [-7.334, -0.513, 12.116], [-4.707, -6.379, 12.286], [-6.082, -9.312, 12.259], [-9.249, -3.93, 12.318], [-8.848, 1.398, 12.347], [-11.359, -5.078, 12.467], [-4.048, -8.539, 13.419], [-6.245, -4.504, 13.423], [-4.913, -1.965, 13.414], [-9.716, -6.599, 13.439], [-2.481, -5.707, 13.442], [-6.72, -7.399, 13.539], [-6.803, 1.85, 13.595], [-3.902, 0.916, 13.598], [-8.067, 3.749, 14.7], [-3.817, -3.837, 14.679], [-9.727, -2.031, 14.905], [-2.981, -1.011, 14.905], [-5.995, -0.13, 14.919], [-7.929, -5.508, 14.998], [-10.724, -4.687, 15.007], [-6.914, -2.765, 15.032], [-8.705, 0.878, 15.027], [-4.87, -6.48, 15.056], [-5.818, -9.403, 15.05], [-4.849, 2.743, 15.058], [-1.978, -2.795, 16.408], [-2.932, -5.563, 16.438], [-0.954, -0.116, 16.516], [-4.909, -1.912, 16.496], [-8.849, -3.698, 16.56], [-5.89, -4.666, 16.544], [-9.796, -6.512, 16.534], [-3.916, -8.37, 16.558], [-7.836, -1.0, 16.594], [-6.844, -7.448, 16.578], [-3.924, 0.859, 16.562], [-6.86, 1.805, 16.572], [-10.794, -4.682, 18.074], [-7.843, -5.58, 18.062], [-4.883, -6.503, 18.056], [-7.856, 3.616, 18.051], [-4.894, 2.721, 18.065], [-5.879, -9.326, 18.061], [-8.827, 0.887, 18.047], [-5.884, -0.064, 18.041], [-2.937, -0.999, 18.041], [-9.811, -1.868, 18.079], [-6.853, -2.833, 18.111], [-3.902, -3.745, 17.986], [-9.806, -6.523, 19.569], [-6.854, -7.441, 19.598], [-3.918, -8.361, 19.594], [-6.872, 1.787, 19.614], [-3.937, 0.858, 19.569], [-0.987, -0.068, 19.599], [-7.842, -0.977, 19.681], [-4.896, -1.912, 19.555], [-1.972, -2.841, 19.57], [-8.824, -3.741, 19.623], [-5.862, -4.677, 19.614], [-2.938, -5.584, 19.559], [-10.796, -4.665, 21.114], [-7.828, -5.588, 21.132], [-4.859, -6.522, 21.141], [-7.854, 3.61, 21.152], [-4.926, 2.722, 21.112], [-5.905, -9.284, 21.114], [-8.82, 0.876, 21.168], [-5.905, -0.075, 21.158], [-2.948, -1.008, 21.116], [-9.792, -1.867, 21.178], [-6.844, -2.838, 21.18], [-3.905, -3.758, 21.145]]}, "structure_relaxed_in_r2scan": {"lattice_angstrom": [[-7.841, 5.545, 0.0], [-3.921, -11.089, 0.0], [0.221, 2.319, 39.151]], "species": ["Ir", "Ir", "Ir", "Ir", "Ir", "Ir", "Ir", "Ir", "Ir", "Ir", "Ir", "Ir", "Ga", "Ga", "Ga", "Ga", "Ga", "Ga", "Ga", "Ga", "Ga", "Ga", "Ga", "Ga", "Ir", "Ir", "Ir", "Ir", "Ir", "Ir", "Si", "Si", "Ge", "Si", "Ir", "Ge", "Ge", "Si", "Ir", "Si", "Ge", "Si", "Ge", "Ir", "Ir", "Ge", "Ir", "Ge", "Si", "Ge", "Si", "Ge", "Si", "Si", "Ge", "Si", "Ge", "Si", "Ge", "Si", "Si", "Ge", "Si", "Ge", "Ge", "Si", "Si", "Si", "Si", "Si", "Ge", "Ge", "Ge", "Ge", "Ge", "Si", "Si", "Si", "Si", "Si", "Ge", "Ge", "Ge", "Ge", "Ge", "Si", "Si", "Si", "Si", "Si", "Ge", "Ge", "Ge", "Ge", "Ge", "Si", "Si", "Si", "Si", "Si", "Ge", "Ge", "Ge", "Ge", "Ge", "Si", "Si", "Si", "Si", "Si", "Ge", "Ge", "Ge", "Ge", "Ge", "Si", "Si", "Si", "Si", "Si", "Ge", "Ge", "Ge", "Ge", "Ge", "Si", "Si", "Si", "Si", "Si", "Ge", "Ge", "Ge", "Ge", "Ge", "Si", "Ge", "Ge", "Si", "Ge", "Si", "Ge", "Ge", "Si", "Si", "Ge", "Si", "Si", "Ge", "Ge", "Ge", "Si", "Ge", "Si", "Si", "Ir", "Ge", "Ge", "Si", "Si", "Ge", "Ge", "Ir", "Ir", "Ge", "Si", "Ir", "Si", "Si", "Ir", "Ir", "Ir", "Ir", "Ir", "Ir", "Ir", "Ir", "Ga", "Ga", "Ga", "Ga", "Ga", "Ga", "Ga", "Ga", "Ga", "Ga", "Ga", "Ga", "Ir", "Ir", "Ir", "Ir", "Ir", "Ir", "Ir", "Ir", "Ir", "Ir", "Ir", "Ir", "Ga", "Ga", "Ga", "Ga", "Ga", "Ga", "Ga", "Ga", "Ga", "Ga", "Ga", "Ga", "Ir", "Ir", "Ir", "Ir", "Ir", "Ir", "Ir", "Ir", "Ir", "Ir", "Ir", "Ir", "Ga", "Ga", "Ga", "Ga", "Ga", "Ga", "Ga", "Ga", "Ga", "Ga", "Ga", "Ga"], "cartesian_positions_angstrom": [[-1.258, -2.399, -16.686], [-3.197, 1.245, -16.58], [-6.036, -7.1, -16.586], [-4.22, -1.528, -16.648], [-5.082, -4.294, -16.578], [-6.152, 2.246, -16.591], [-9.051, -6.142, -16.602], [-4.136, -10.734, -16.571], [-8.011, -3.391, -16.539], [-2.183, -5.207, -16.554], [-3.107, -7.968, -16.513], [-7.138, -0.576, -16.479], [-5.251, 0.323, -15.155], [-2.292, -0.566, -15.057], [-7.039, -5.339, -15.092], [-3.232, -3.383, -15.035], [-5.037, -8.981, -15.008], [-8.09, 1.252, -15.0], [-8.23, -7.939, -15.021], [-9.866, -4.277, -14.958], [-7.056, 4.02, -14.97], [-9.007, -1.551, -14.979], [-4.085, -6.106, -14.899], [-5.876, -2.424, -14.82], [-1.282, -2.466, -13.762], [-3.601, 1.199, -13.563], [-6.291, -7.39, -13.552], [-7.698, -3.52, -13.514], [-11.604, -5.175, -13.408], [-3.992, -1.712, -12.992], [-6.19, -5.153, -12.597], [-5.347, 0.137, -12.524], [-8.874, -1.261, -12.466], [-2.925, -3.775, -12.344], [-3.998, -5.87, -12.426], [-4.441, -8.433, -12.324], [-1.972, -0.287, -12.246], [-9.683, -4.161, -12.253], [-8.248, -6.178, -11.956], [-8.084, 2.341, -11.793], [-6.155, -2.365, -11.765], [-3.689, 2.589, -11.581], [-6.816, 4.47, -11.484], [-7.218, 0.255, -11.272], [-10.434, -2.264, -10.877], [-3.003, -1.756, -10.455], [-1.778, -3.934, -10.1], [-5.578, 1.65, -10.104], [-3.603, -5.498, -9.976], [-5.458, -9.227, -10.043], [-8.859, -0.659, -9.799], [-5.776, -4.126, -9.816], [-7.826, -5.432, -9.828], [-7.749, 5.63, -9.582], [-9.721, -4.056, -9.357], [-1.973, -2.972, -7.955], [-3.909, -6.797, -7.854], [-5.845, 2.794, -7.925], [-3.849, -1.447, -7.928], [-5.827, -8.229, -7.87], [-5.871, -2.745, -7.848], [-7.812, -6.892, -7.897], [-9.869, -2.712, -7.469], [-7.892, -1.442, -7.739], [-7.907, 4.063, -7.819], [-3.9, 0.005, -5.96], [-7.825, -5.555, -5.889], [-0.039, -0.056, -5.869], [-3.936, -5.496, -5.851], [-7.822, 0.032, -5.872], [-5.889, -4.127, -5.876], [-5.853, 1.405, -5.93], [-1.958, -4.163, -5.872], [-1.945, 1.406, -5.926], [-9.833, -4.273, -5.738], [-5.881, -8.317, -3.921], [-5.881, -2.772, -3.921], [-9.802, -2.772, -3.921], [-1.96, -2.772, -3.921], [-5.881, 2.772, -3.921], [-3.921, -1.386, -3.921], [-7.841, -6.931, -3.921], [-7.841, 4.158, -3.921], [-3.921, -6.931, -3.921], [-7.841, -1.386, -3.921], [-3.921, -5.545, -1.96], [-3.921, 0.0, -1.96], [-7.841, 0.0, -1.96], [-11.762, -5.545, -1.96], [-7.841, -5.545, -1.96], [-1.96, 1.386, -1.96], [-5.881, -4.158, -1.96], [-9.802, -4.158, -1.96], [-1.96, -4.158, -1.96], [-5.881, 1.386, -1.96], [-1.96, -2.772, 0.0], [-5.881, -8.317, 0.0], [-5.881, 2.772, 0.0], [-9.802, -2.772, 0.0], [-5.881, -2.772, 0.0], [-3.921, -6.931, 0.0], [-3.921, -1.386, 0.0], [-7.841, -1.386, 0.0], [-7.841, 4.158, 0.0], [-7.841, -6.931, 0.0], [-11.762, -5.545, 1.96], [-3.921, -5.545, 1.96], [-7.841, -5.545, 1.96], [-7.841, 0.0, 1.96], [-3.921, 0.0, 1.96], [-1.96, -4.158, 1.96], [-1.96, 1.386, 1.96], [-5.881, 1.386, 1.96], [-9.802, -4.158, 1.96], [-5.881, -4.158, 1.96], [-9.802, -2.772, 3.921], [-1.96, -2.772, 3.921], [-5.881, -2.772, 3.921], [-5.881, 2.772, 3.921], [-5.881, -8.317, 3.921], [-7.841, 4.158, 3.921], [-3.921, -6.931, 3.921], [-7.841, -6.931, 3.921], [-7.841, -1.386, 3.921], [-3.921, -1.386, 3.921], [-7.87, -0.034, 5.922], [0.016, 0.032, 5.843], [-3.914, 0.029, 5.854], [-7.815, -5.53, 5.849], [-3.932, -5.556, 5.91], [-9.779, -4.152, 5.904], [-1.975, -4.181, 5.876], [-5.876, -4.145, 5.886], [-5.904, 1.353, 5.821], [-1.942, 1.39, 5.881], [-5.861, 2.86, 7.652], [-7.76, -6.975, 7.743], [-3.975, -1.379, 7.77], [-5.916, -2.734, 7.826], [-7.863, 4.168, 7.753], [-1.99, -2.722, 7.77], [-3.901, -6.977, 7.866], [-7.901, -1.381, 7.94], [-5.853, -8.372, 7.885], [-9.824, -2.863, 7.947], [-5.923, 1.43, 9.504], [-7.695, -5.508, 9.59], [-3.984, -0.072, 9.784], [-1.846, -3.779, 9.902], [-5.932, -3.827, 9.932], [-2.014, 1.27, 9.815], [-7.887, 0.076, 9.911], [-9.852, -4.444, 9.849], [-0.184, -0.314, 9.896], [-3.498, -6.18, 10.097], [-3.888, -4.236, 11.338], [-6.225, 2.938, 11.456], [-9.689, -1.774, 11.558], [-5.265, -0.012, 11.908], [-7.067, -2.911, 11.832], [-3.187, -1.868, 11.631], [-7.861, -6.023, 11.884], [-8.543, 3.722, 11.75], [-7.519, -0.554, 12.124], [-4.792, -6.508, 12.139], [-6.102, -9.344, 12.189], [-9.343, -4.045, 12.265], [-9.028, 1.333, 12.404], [-11.426, -5.285, 12.448], [-4.074, -8.683, 13.33], [-6.207, -4.576, 13.388], [-5.038, -1.941, 13.372], [-9.692, -6.651, 13.46], [-2.618, -5.829, 13.469], [-6.705, -7.464, 13.508], [-6.859, 1.809, 13.535], [-3.904, 0.882, 13.564], [-8.224, 3.718, 14.477], [-3.865, -3.861, 14.556], [-9.721, -2.115, 14.858], [-3.036, -1.085, 14.819], [-6.029, -0.157, 14.87], [-7.911, -5.561, 14.916], [-10.731, -4.772, 14.931], [-6.922, -2.828, 14.978], [-8.741, 0.772, 14.973], [-4.817, -6.517, 14.923], [-5.808, -9.475, 14.976], [-4.898, 2.662, 15.007], [-2.013, -2.866, 16.306], [-2.928, -5.643, 16.438], [-0.934, -0.187, 16.426], [-4.929, -1.971, 16.453], [-8.853, -3.776, 16.489], [-5.91, -4.74, 16.488], [-9.772, -6.578, 16.498], [-3.937, -8.437, 16.474], [-7.825, -1.055, 16.543], [-6.849, -7.512, 16.495], [-3.92, 0.8, 16.498], [-6.873, 1.729, 16.526], [-10.807, -4.743, 17.983], [-7.85, -5.659, 17.988], [-4.904, -6.574, 17.971], [-7.866, 3.556, 17.944], [-4.905, 2.655, 17.997], [-5.89, -9.379, 17.969], [-8.841, 0.83, 17.978], [-5.89, -0.119, 17.986], [-2.94, -1.061, 17.94], [-9.822, -1.941, 17.992], [-6.862, -2.9, 18.029], [-3.92, -3.809, 17.902], [-9.834, -6.582, 19.507], [-6.885, -7.508, 19.537], [-3.934, -8.423, 19.51], [-6.898, 1.739, 19.551], [-3.951, 0.8, 19.49], [-1.008, -0.122, 19.477], [-7.85, -1.038, 19.579], [-4.899, -1.978, 19.481], [-1.99, -2.889, 19.469], [-8.844, -3.809, 19.52], [-5.883, -4.746, 19.534], [-2.958, -5.645, 19.489], [-10.815, -4.72, 21.031], [-7.842, -5.656, 21.053], [-4.877, -6.597, 21.062], [-7.873, 3.573, 21.063], [-4.947, 2.666, 21.039], [-5.903, -9.339, 21.032], [-8.84, 0.808, 21.078], [-5.91, -0.13, 21.072], [-2.952, -1.067, 21.028], [-9.798, -1.936, 21.084], [-6.841, -2.91, 21.072], [-3.906, -3.819, 21.066]]}}, {"contact_face": "(100)", "contact_strains_percent": [5.8, -0.3], "area_angstrom2": 87.0, "formula": "Ga36Ge52Ir45Si53", "electron_barrier_eV": 0.74, "hole_barrier_eV": 0.3, "interface_energy_J_per_m2": 0.24, "k_mesh": [4, 4, 1], "largest_force_eV_per_angstrom": 0.063, "relaxation_settled": true, "thickest_mixed_layer_angstrom": 0.0, "contact_atoms": 81, "contact_atoms_over_3.6_angstrom_from_the_semiconductors": 45, "structure_from_the_learned_potential": {"lattice_angstrom": [[7.841, 5.545, 0.0], [-7.841, 5.545, 0.0], [0.389, 0.818, 38.718]], "species": ["Ir", "Ir", "Ir", "Ir", "Ir", "Ir", "Ir", "Ir", "Ir", "Ga", "Ga", "Ga", "Ga", "Ga", "Ga", "Ga", "Ga", "Ga", "Ir", "Ir", "Ir", "Ir", "Ir", "Ir", "Ir", "Ir", "Ir", "Si", "Si", "Si", "Ge", "Ge", "Si", "Ge", "Ge", "Ge", "Ge", "Si", "Si", "Ge", "Ge", "Si", "Si", "Si", "Si", "Si", "Ge", "Si", "Ge", "Ge", "Ge", "Si", "Si", "Si", "Si", "Ge", "Ge", "Ge", "Ge", "Si", "Si", "Si", "Si", "Ge", "Ge", "Ge", "Ge", "Si", "Si", "Si", "Si", "Ge", "Ge", "Ge", "Ge", "Si", "Si", "Si", "Si", "Ge", "Ge", "Ge", "Ge", "Si", "Si", "Si", "Si", "Ge", "Ge", "Ge", "Ge", "Si", "Si", "Si", "Si", "Ge", "Ge", "Ge", "Ge", "Si", "Si", "Si", "Si", "Ge", "Ge", "Ge", "Ge", "Si", "Ge", "Ge", "Si", "Ge", "Si", "Ge", "Si", "Ge", "Si", "Si", "Ge", "Ge", "Ge", "Si", "Si", "Ge", "Ge", "Ge", "Ge", "Si", "Si", "Si", "Si", "Si", "Ir", "Ir", "Ir", "Ir", "Ir", "Ir", "Ir", "Ir", "Ir", "Ga", "Ga", "Ga", "Ga", "Ga", "Ga", "Ga", "Ga", "Ga", "Ir", "Ir", "Ir", "Ir", "Ir", "Ir", "Ir", "Ir", "Ir", "Ga", "Ga", "Ga", "Ga", "Ga", "Ga", "Ga", "Ga", "Ga", "Ir", "Ir", "Ir", "Ir", "Ir", "Ir", "Ir", "Ir", "Ir", "Ga", "Ga", "Ga", "Ga", "Ga", "Ga", "Ga", "Ga", "Ga"], "cartesian_positions_angstrom": [[6.848, 6.146, -16.512], [-0.127, 7.386, -16.501], [4.256, 7.986, -16.448], [-1.877, 4.941, -16.458], [2.568, 5.494, -16.41], [1.595, 9.875, -16.436], [0.808, 3.042, -16.398], [-4.548, 6.786, -16.41], [5.07, 3.722, -16.399], [-1.468, 2.802, -15.073], [2.055, 7.679, -15.069], [-2.241, 7.085, -15.043], [0.248, 5.24, -15.007], [-0.485, 9.539, -15.001], [-4.034, 4.586, -14.995], [2.947, 3.353, -14.753], [4.566, 5.783, -14.736], [-6.586, 6.484, -14.728], [6.781, 6.247, -13.662], [2.275, 5.627, -13.47], [-4.195, 6.67, -13.451], [0.52, 3.155, -13.413], [1.669, 9.654, -13.414], [4.158, 8.074, -13.402], [-0.091, 7.294, -13.389], [-2.39, 9.123, -13.371], [-1.9, 4.834, -13.25], [-1.559, 2.515, -12.184], [-2.163, 7.101, -12.158], [2.066, 7.645, -12.146], [-0.415, 10.074, -12.037], [0.266, 5.118, -11.976], [2.279, 2.418, -11.951], [-4.123, 4.618, -11.957], [3.678, 4.371, -11.797], [-1.889, 1.538, -9.903], [-5.908, 6.856, -9.828], [-0.076, 11.064, -9.827], [3.979, 5.667, -9.814], [-2.017, 6.819, -9.78], [2.021, 7.054, -9.774], [-3.98, 5.443, -9.692], [0.075, 5.656, -9.674], [1.982, 2.753, -7.898], [-1.994, 8.316, -7.898], [-1.932, 2.781, -7.859], [3.927, 4.197, -7.892], [1.952, 8.356, -7.806], [-0.033, 9.7, -7.857], [0.042, 4.141, -7.828], [-3.911, 4.117, -7.748], [-3.914, 5.567, -5.855], [-0.002, -0.001, -5.89], [0.001, 5.546, -5.88], [3.922, 5.537, -5.893], [1.959, 6.924, -5.878], [-1.955, 6.948, -5.903], [5.887, 6.931, -5.894], [-5.877, 6.943, -5.9], [-1.96, 8.317, -3.921], [1.96, 2.772, -3.921], [1.96, 8.317, -3.921], [-1.96, 2.772, -3.921], [-3.921, 4.158, -3.921], [0.0, 9.703, -3.921], [0.0, 4.158, -3.921], [3.921, 4.158, -3.921], [0.0, 0.0, -1.96], [3.921, 5.545, -1.96], [-3.921, 5.545, -1.96], [0.0, 5.545, -1.96], [-1.96, 6.931, -1.96], [-5.881, 6.931, -1.96], [1.96, 6.931, -1.96], [5.881, 6.931, -1.96], [1.96, 2.772, 0.0], [-1.96, 2.772, 0.0], [-1.96, 8.317, 0.0], [1.96, 8.317, 0.0], [0.0, 9.703, 0.0], [3.921, 4.158, 0.0], [-3.921, 4.158, 0.0], [0.0, 4.158, 0.0], [3.921, 5.545, 1.96], [0.0, 5.545, 1.96], [-7.841, 5.545, 1.96], [-3.921, 5.545, 1.96], [-5.881, 6.931, 1.96], [5.881, 6.931, 1.96], [-1.96, 6.931, 1.96], [1.96, 6.931, 1.96], [-1.96, 2.772, 3.921], [1.96, 8.317, 3.921], [1.96, 2.772, 3.921], [-1.96, 8.317, 3.921], [3.921, 4.158, 3.921], [0.0, 4.158, 3.921], [0.0, 9.703, 3.921], [-3.921, 4.158, 3.921], [0.002, 5.505, 5.936], [-3.912, 5.549, 5.892], [3.922, 5.547, 5.875], [-0.023, 0.026, 5.852], [5.874, 6.97, 5.933], [1.96, 6.916, 5.858], [-5.895, 6.922, 5.889], [-1.946, 6.906, 5.856], [2.005, 8.403, 7.729], [3.863, 4.066, 7.764], [-0.013, 9.68, 7.754], [-1.96, 8.326, 7.771], [-3.869, 4.197, 7.885], [1.9, 2.715, 7.89], [0.01, 4.166, 7.981], [-1.965, 2.761, 7.978], [2.058, 7.061, 9.639], [3.796, 5.423, 9.688], [-0.079, 10.981, 9.73], [-1.9, 6.996, 9.718], [-5.952, 6.82, 9.806], [5.768, 6.755, 9.834], [-3.873, 5.632, 9.827], [0.108, 5.699, 9.899], [2.344, 8.188, 11.86], [3.548, 4.394, 11.885], [-0.316, 10.088, 11.969], [-0.896, 3.593, 11.976], [-1.807, 7.683, 12.005], [-3.863, 5.432, 12.189], [1.889, 1.531, 12.207], [5.496, 7.046, 12.246], [0.574, 5.671, 12.269], [-5.999, 4.753, 13.161], [-3.802, 7.84, 13.171], [0.204, 7.794, 13.242], [1.482, 3.676, 13.266], [-3.548, 3.246, 13.313], [5.486, 4.967, 13.366], [-0.177, 1.318, 13.397], [-1.795, 5.649, 13.41], [2.735, 6.259, 13.475], [-0.988, 3.532, 14.79], [-1.885, 7.905, 14.922], [-0.167, 10.363, 14.939], [3.386, 4.193, 14.97], [2.383, 8.444, 14.984], [5.01, 6.778, 14.992], [-3.744, 5.4, 14.986], [0.688, 5.984, 15.03], [1.66, 1.749, 15.063], [0.216, 8.253, 16.375], [-4.039, 7.565, 16.388], [-5.819, 5.106, 16.396], [5.519, 4.508, 16.41], [-1.466, 5.706, 16.425], [-3.199, 3.273, 16.438], [1.099, 3.924, 16.443], [-0.658, 1.505, 16.415], [2.891, 6.331, 16.492], [1.574, 1.731, 17.885], [3.319, 4.177, 17.882], [5.059, 6.66, 17.907], [-3.646, 5.426, 17.905], [-1.903, 7.883, 17.886], [-0.166, 10.39, 17.873], [-1.038, 3.6, 17.895], [0.696, 6.071, 17.915], [2.45, 8.496, 17.893], [-4.101, 7.588, 19.349], [5.489, 4.5, 19.349], [-0.602, 1.427, 19.309], [-1.469, 5.746, 19.36], [0.265, 8.221, 19.321], [-5.829, 5.124, 19.348], [1.163, 3.882, 19.372], [2.896, 6.339, 19.386], [-3.218, 3.285, 19.364], [1.551, 1.733, 20.844], [3.331, 4.189, 20.851], [5.082, 6.665, 20.841], [-3.669, 5.438, 20.829], [-1.951, 7.92, 20.815], [-0.194, 10.368, 20.808], [-1.001, 3.579, 20.808], [0.74, 6.024, 20.834], [2.455, 8.496, 20.811]]}, "structure_relaxed_in_r2scan": {"lattice_angstrom": [[7.841, 5.545, 0.0], [-7.841, 5.545, 0.0], [0.376, 0.828, 38.622]], "species": ["Ir", "Ir", "Ir", "Ir", "Ir", "Ir", "Ir", "Ir", "Ir", "Ga", "Ga", "Ga", "Ga", "Ga", "Ga", "Ga", "Ga", "Ga", "Ir", "Ir", "Ir", "Ir", "Ir", "Ir", "Ir", "Ir", "Ir", "Si", "Si", "Si", "Ge", "Ge", "Si", "Ge", "Ge", "Ge", "Ge", "Si", "Si", "Ge", "Ge", "Si", "Si", "Si", "Si", "Si", "Ge", "Si", "Ge", "Ge", "Ge", "Si", "Si", "Si", "Si", "Ge", "Ge", "Ge", "Ge", "Si", "Si", "Si", "Si", "Ge", "Ge", "Ge", "Ge", "Si", "Si", "Si", "Si", "Ge", "Ge", "Ge", "Ge", "Si", "Si", "Si", "Si", "Ge", "Ge", "Ge", "Ge", "Si", "Si", "Si", "Si", "Ge", "Ge", "Ge", "Ge", "Si", "Si", "Si", "Si", "Ge", "Ge", "Ge", "Ge", "Si", "Si", "Si", "Si", "Ge", "Ge", "Ge", "Ge", "Si", "Ge", "Ge", "Si", "Ge", "Si", "Ge", "Si", "Ge", "Si", "Si", "Ge", "Ge", "Ge", "Si", "Si", "Ge", "Ge", "Ge", "Ge", "Si", "Si", "Si", "Si", "Si", "Ir", "Ir", "Ir", "Ir", "Ir", "Ir", "Ir", "Ir", "Ir", "Ga", "Ga", "Ga", "Ga", "Ga", "Ga", "Ga", "Ga", "Ga", "Ir", "Ir", "Ir", "Ir", "Ir", "Ir", "Ir", "Ir", "Ir", "Ga", "Ga", "Ga", "Ga", "Ga", "Ga", "Ga", "Ga", "Ga", "Ir", "Ir", "Ir", "Ir", "Ir", "Ir", "Ir", "Ir", "Ir", "Ga", "Ga", "Ga", "Ga", "Ga", "Ga", "Ga", "Ga", "Ga"], "cartesian_positions_angstrom": [[6.857, 6.154, -16.467], [-0.104, 7.372, -16.444], [4.258, 7.984, -16.409], [-1.867, 4.926, -16.403], [2.541, 5.514, -16.361], [1.627, 9.847, -16.4], [0.783, 3.053, -16.339], [-4.479, 6.749, -16.36], [5.09, 3.714, -16.33], [-1.49, 2.78, -15.009], [2.058, 7.68, -15.01], [-2.203, 7.084, -14.988], [0.248, 5.222, -14.958], [-0.459, 9.571, -14.964], [-4.033, 4.578, -14.946], [2.946, 3.358, -14.687], [4.558, 5.745, -14.634], [-6.539, 6.529, -14.623], [6.812, 6.24, -13.626], [2.248, 5.644, -13.437], [-4.147, 6.67, -13.424], [0.49, 3.166, -13.361], [1.661, 9.654, -13.392], [4.143, 8.082, -13.382], [-0.103, 7.268, -13.374], [-2.353, 9.131, -13.344], [-1.907, 4.839, -13.257], [-1.576, 2.498, -12.165], [-2.15, 7.128, -12.111], [2.059, 7.654, -12.113], [-0.404, 10.063, -12.007], [0.247, 5.118, -11.943], [2.286, 2.412, -11.946], [-4.116, 4.623, -11.947], [3.676, 4.372, -11.802], [-1.896, 1.55, -9.902], [-5.921, 6.856, -9.831], [-0.081, 11.052, -9.808], [3.979, 5.667, -9.814], [-2.029, 6.826, -9.751], [2.02, 7.059, -9.766], [-3.99, 5.441, -9.682], [0.068, 5.661, -9.652], [1.978, 2.755, -7.891], [-1.999, 8.325, -7.871], [-1.936, 2.782, -7.845], [3.922, 4.2, -7.89], [1.949, 8.358, -7.791], [-0.036, 9.695, -7.84], [0.035, 4.134, -7.821], [-3.918, 4.109, -7.746], [-3.914, 5.562, -5.856], [-0.003, 0.002, -5.884], [-0.001, 5.544, -5.878], [3.916, 5.541, -5.891], [1.951, 6.922, -5.874], [-1.96, 6.941, -5.896], [5.883, 6.927, -5.889], [-5.876, 6.94, -5.898], [-1.96, 8.317, -3.921], [1.96, 2.772, -3.921], [1.96, 8.317, -3.921], [-1.96, 2.772, -3.921], [-3.921, 4.158, -3.921], [0.0, 9.703, -3.921], [0.0, 4.158, -3.921], [3.921, 4.158, -3.921], [0.0, 0.0, -1.96], [3.921, 5.545, -1.96], [-3.921, 5.545, -1.96], [0.0, 5.545, -1.96], [-1.96, 6.931, -1.96], [-5.881, 6.931, -1.96], [1.96, 6.931, -1.96], [5.881, 6.931, -1.96], [1.96, 2.772, 0.0], [-1.96, 2.772, 0.0], [-1.96, 8.317, 0.0], [1.96, 8.317, 0.0], [0.0, 9.703, 0.0], [3.921, 4.158, 0.0], [-3.921, 4.158, 0.0], [0.0, 4.158, 0.0], [3.921, 5.545, 1.96], [0.0, 5.545, 1.96], [-7.841, 5.545, 1.96], [-3.921, 5.545, 1.96], [-5.881, 6.931, 1.96], [5.881, 6.931, 1.96], [-1.96, 6.931, 1.96], [1.96, 6.931, 1.96], [-1.96, 2.772, 3.921], [1.96, 8.317, 3.921], [1.96, 2.772, 3.921], [-1.96, 8.317, 3.921], [3.921, 4.158, 3.921], [0.0, 4.158, 3.921], [0.0, 9.703, 3.921], [-3.921, 4.158, 3.921], [-0.001, 5.515, 5.931], [-3.907, 5.552, 5.894], [3.922, 5.547, 5.874], [-0.014, 0.018, 5.86], [5.882, 6.961, 5.926], [1.959, 6.918, 5.86], [-5.894, 6.919, 5.887], [-1.949, 6.911, 5.858], [2.007, 8.414, 7.724], [3.869, 4.062, 7.757], [-0.013, 9.685, 7.774], [-1.953, 8.328, 7.774], [-3.865, 4.197, 7.884], [1.907, 2.718, 7.88], [0.018, 4.171, 7.973], [-1.964, 2.761, 7.957], [2.063, 7.066, 9.633], [3.81, 5.41, 9.684], [-0.087, 10.975, 9.76], [-1.902, 7.013, 9.734], [-5.956, 6.82, 9.804], [5.767, 6.772, 9.834], [-3.874, 5.637, 9.822], [0.104, 5.703, 9.887], [2.345, 8.202, 11.841], [3.546, 4.373, 11.867], [-0.344, 10.074, 12.008], [-0.862, 3.617, 11.912], [-1.77, 7.703, 12.027], [-3.858, 5.406, 12.184], [1.904, 1.526, 12.198], [5.497, 7.082, 12.232], [0.589, 5.668, 12.248], [-6.012, 4.736, 13.191], [-3.784, 7.847, 13.197], [0.267, 7.768, 13.268], [1.489, 3.673, 13.259], [-3.573, 3.246, 13.316], [5.433, 5.007, 13.367], [-0.189, 1.315, 13.372], [-1.787, 5.645, 13.396], [2.743, 6.244, 13.427], [-0.977, 3.52, 14.718], [-1.848, 7.936, 14.861], [-0.22, 10.316, 14.873], [3.4, 4.217, 14.9], [2.364, 8.413, 14.931], [5.035, 6.836, 14.946], [-3.788, 5.426, 14.913], [0.678, 5.92, 14.974], [1.69, 1.723, 14.986], [0.251, 8.193, 16.34], [-4.026, 7.601, 16.329], [-5.868, 5.113, 16.342], [5.482, 4.565, 16.378], [-1.492, 5.711, 16.366], [-3.241, 3.307, 16.381], [1.169, 3.88, 16.388], [-0.598, 1.471, 16.358], [2.902, 6.33, 16.435], [1.588, 1.724, 17.842], [3.328, 4.189, 17.85], [5.084, 6.696, 17.846], [-3.669, 5.444, 17.843], [-1.904, 7.902, 17.821], [-0.19, 10.36, 17.815], [-1.028, 3.596, 17.798], [0.693, 6.033, 17.851], [2.447, 8.5, 17.844], [-4.098, 7.6, 19.302], [5.481, 4.541, 19.323], [-0.579, 1.437, 19.264], [-1.482, 5.737, 19.304], [0.257, 8.194, 19.27], [-5.859, 5.126, 19.294], [1.182, 3.877, 19.328], [2.914, 6.339, 19.343], [-3.21, 3.276, 19.298], [1.569, 1.74, 20.828], [3.324, 4.194, 20.838], [5.076, 6.674, 20.813], [-3.67, 5.428, 20.76], [-1.936, 7.927, 20.756], [-0.195, 10.368, 20.761], [-1.011, 3.584, 20.738], [0.728, 6.026, 20.766], [2.452, 8.505, 20.746]]}}, {"contact_face": "(100)", "contact_strains_percent": [5.8, -0.3], "area_angstrom2": 87.0, "formula": "Ga36Ge60Ir43Si60", "electron_barrier_eV": 0.79, "hole_barrier_eV": 0.24, "interface_energy_J_per_m2": 0.36, "k_mesh": [4, 2, 1], "largest_force_eV_per_angstrom": 0.103, "relaxation_settled": true, "thickest_mixed_layer_angstrom": 1.5, "contact_atoms": 79, "contact_atoms_over_3.6_angstrom_from_the_semiconductors": 45, "structure_from_the_learned_potential": {"lattice_angstrom": [[3.921, 5.545, 0.0], [-11.762, 5.545, 0.0], [-2.722, 1.498, 42.61]], "species": ["Ir", "Ir", "Ir", "Ir", "Ir", "Ir", "Ir", "Ir", "Ir", "Ga", "Ga", "Ga", "Ga", "Ga", "Ga", "Ga", "Ga", "Ga", "Ir", "Ir", "Ir", "Ir", "Si", "Ge", "Ir", "Ir", "Ge", "Si", "Ge", "Ge", "Si", "Si", "Ir", "Ir", "Si", "Ge", "Si", "Ge", "Si", "Ge", "Si", "Ge", "Si", "Ge", "Ge", "Si", "Si", "Ge", "Ge", "Si", "Si", "Si", "Ge", "Ge", "Si", "Ge", "Ge", "Si", "Si", "Si", "Si", "Si", "Ge", "Ge", "Ge", "Ge", "Si", "Si", "Si", "Si", "Ge", "Ge", "Ge", "Ge", "Si", "Si", "Si", "Si", "Ge", "Ge", "Ge", "Ge", "Si", "Si", "Si", "Si", "Ge", "Ge", "Ge", "Ge", "Si", "Si", "Si", "Si", "Ge", "Ge", "Ge", "Ge", "Si", "Si", "Si", "Si", "Ge", "Ge", "Ge", "Ge", "Si", "Si", "Si", "Si", "Ge", "Ge", "Ge", "Ge", "Ge", "Ge", "Si", "Ge", "Ge", "Si", "Si", "Si", "Si", "Si", "Ge", "Ge", "Si", "Ge", "Si", "Ge", "Ge", "Ge", "Si", "Si", "Ge", "Ge", "Si", "Si", "Ir", "Ir", "Ir", "Ge", "Si", "Ir", "Ge", "Ir", "Ir", "Ge", "Si", "Si", "Si", "Ge", "Ir", "Ir", "Ga", "Ga", "Ga", "Ga", "Ga", "Ga", "Ga", "Ga", "Ga", "Ir", "Ir", "Ir", "Ir", "Ir", "Ir", "Ir", "Ir", "Ir", "Ga", "Ga", "Ga", "Ga", "Ga", "Ga", "Ga", "Ga", "Ga", "Ir", "Ir", "Ir", "Ir", "Ir", "Ir", "Ir", "Ir", "Ir", "Ga", "Ga", "Ga", "Ga", "Ga", "Ga", "Ga", "Ga", "Ga"], "cartesian_positions_angstrom": [[-5.302, 3.076, -18.511], [-4.855, 6.07, -18.392], [-1.665, 5.316, -18.404], [-7.847, 6.744, -18.309], [-4.476, 9.198, -18.353], [0.909, 1.744, -18.29], [-2.045, 2.273, -18.294], [-7.45, 9.875, -18.195], [1.38, 4.804, -17.97], [-0.033, 6.762, -17.005], [-3.392, 4.111, -16.997], [-3.233, 7.406, -16.95], [-6.018, 7.76, -16.782], [-9.151, 8.574, -16.681], [-9.639, 5.431, -16.741], [-6.494, 4.938, -16.729], [-0.393, 3.414, -16.633], [-0.798, 0.591, -16.563], [-5.226, 3.004, -15.65], [-1.989, 5.744, -15.508], [-8.019, 6.771, -15.373], [-4.36, 9.25, -15.336], [-4.218, 4.947, -14.673], [-6.81, 8.875, -14.429], [0.677, 4.259, -14.373], [-0.689, 1.697, -14.262], [0.06, 6.575, -14.215], [-1.696, 3.902, -14.159], [-10.033, 7.443, -14.004], [-3.061, 7.49, -13.969], [2.928, 4.997, -13.765], [-7.433, 5.249, -13.688], [-5.506, 6.744, -13.681], [-3.617, 3.114, -13.144], [-1.658, 2.42, -12.023], [-4.558, 5.084, -12.054], [-1.892, 8.285, -11.946], [0.164, 3.996, -11.869], [-5.83, 8.244, -11.827], [-7.875, 9.596, -11.685], [-9.719, 8.09, -11.669], [-7.814, 4.178, -11.595], [0.024, 5.52, -9.967], [-1.916, 6.951, -9.922], [-1.915, 1.315, -9.884], [-3.986, 5.723, -9.812], [-7.839, 10.996, -9.747], [-9.792, 6.795, -9.696], [-5.925, 7.083, -9.701], [-7.769, 5.555, -9.681], [-1.95, 2.77, -7.949], [-1.927, 8.287, -7.898], [0.006, 4.171, -7.94], [-3.911, 4.17, -7.948], [1.938, 2.745, -7.824], [-7.875, 9.685, -7.763], [-7.794, 4.14, -7.775], [-5.885, 8.379, -7.742], [-7.828, 5.554, -5.854], [-3.897, 5.522, -5.922], [-0.032, 0.025, -5.856], [0.007, 5.525, -5.924], [-5.857, 6.915, -5.857], [-1.937, 6.926, -5.904], [-9.811, 6.921, -5.863], [-1.98, 1.422, -5.923], [-5.881, 8.317, -3.921], [-5.881, 2.772, -3.921], [1.96, 2.772, -3.921], [-1.96, 2.772, -3.921], [-7.841, 4.158, -3.921], [-3.921, 4.158, -3.921], [-7.841, 9.703, -3.921], [0.0, 4.158, -3.921], [-7.841, 5.545, -1.96], [-3.921, 5.545, -1.96], [0.0, 0.0, -1.96], [0.0, 5.545, -1.96], [-5.881, 6.931, -1.96], [-1.96, 6.931, -1.96], [-9.802, 6.931, -1.96], [-1.96, 1.386, -1.96], [-5.881, 8.317, 0.0], [-5.881, 2.772, 0.0], [1.96, 2.772, 0.0], [-1.96, 2.772, 0.0], [-7.841, 4.158, 0.0], [-3.921, 4.158, 0.0], [-7.841, 9.703, 0.0], [0.0, 4.158, 0.0], [-7.841, 5.545, 1.96], [-3.921, 5.545, 1.96], [0.0, 0.0, 1.96], [0.0, 5.545, 1.96], [-5.881, 6.931, 1.96], [-1.96, 6.931, 1.96], [-9.802, 6.931, 1.96], [-1.96, 1.386, 1.96], [-5.881, 8.317, 3.921], [-5.881, 2.772, 3.921], [1.96, 2.772, 3.921], [-1.96, 2.772, 3.921], [-7.841, 4.158, 3.921], [-3.921, 4.158, 3.921], [-7.841, 9.703, 3.921], [0.0, 4.158, 3.921], [-7.85, 5.529, 5.913], [-3.919, 5.567, 5.883], [-0.008, 0.013, 5.859], [-0.005, 5.534, 5.859], [-5.889, 6.936, 5.913], [-1.953, 6.949, 5.886], [-9.793, 6.926, 5.897], [-1.983, 1.391, 5.9], [0.005, 4.069, 7.746], [-7.835, 9.702, 7.792], [-5.872, 2.843, 7.822], [-7.869, 4.156, 7.908], [-3.922, 4.24, 7.88], [-2.009, 2.787, 7.876], [-9.764, 8.272, 7.898], [-5.907, 8.287, 7.922], [-0.042, 5.515, 9.594], [3.898, 5.626, 9.664], [-1.917, 6.994, 9.735], [-2.029, 1.361, 9.804], [-3.893, 5.672, 9.84], [-9.774, 6.904, 9.927], [-7.819, 5.433, 9.968], [-5.933, 6.935, 9.949], [-7.935, 9.773, 11.529], [-0.028, 4.238, 11.6], [-1.31, 8.012, 11.832], [1.904, 2.821, 11.925], [-3.913, 4.49, 11.894], [-7.968, 4.014, 12.021], [-6.138, 8.252, 12.006], [-2.321, 1.676, 12.224], [-0.403, 6.236, 13.154], [2.267, 5.178, 13.239], [-1.782, 3.701, 13.264], [-8.571, 5.838, 13.694], [-5.514, 5.173, 13.828], [-2.392, 8.411, 13.925], [-2.706, 5.811, 13.978], [-6.62, 7.386, 14.1], [-9.614, 7.985, 14.265], [-0.428, 1.62, 14.275], [-7.774, 9.573, 14.311], [0.34, 4.144, 14.436], [-4.617, 8.693, 14.532], [-3.682, 2.598, 14.513], [-9.865, 4.732, 15.56], [-4.379, 6.509, 15.52], [-2.482, 8.034, 16.641], [-0.558, 1.43, 16.768], [-9.242, 6.76, 16.758], [-0.104, 4.488, 16.786], [-8.891, 9.396, 16.741], [-3.494, 1.967, 16.865], [-6.166, 5.436, 16.848], [-3.083, 4.953, 16.931], [-5.746, 8.326, 16.973], [1.653, 5.683, 18.247], [-7.152, 10.699, 18.211], [-1.824, 3.275, 18.314], [-1.315, 6.284, 18.302], [-8.101, 4.716, 18.204], [1.104, 2.682, 18.404], [-4.915, 3.694, 18.388], [-7.638, 7.714, 18.438], [-4.313, 6.825, 18.416], [-3.121, 5.024, 19.85], [-3.56, 1.971, 19.849], [-0.105, 4.509, 19.855], [-6.249, 5.73, 19.75], [-2.821, 8.288, 19.816], [-9.358, 6.369, 19.799], [-5.75, 8.797, 19.779], [-0.569, 1.377, 19.81], [-8.849, 9.479, 19.822], [-4.88, 3.752, 21.339], [-1.386, 6.27, 21.374], [-1.843, 3.231, 21.326], [-8.062, 4.589, 21.22], [-4.382, 6.82, 21.284], [-7.154, 10.721, 21.305], [-7.506, 7.636, 21.308], [1.613, 5.734, 21.35], [1.158, 2.689, 21.37], [-3.072, 5.075, 22.863], [-3.613, 1.964, 22.873], [-0.111, 4.519, 22.888], [-6.194, 5.69, 22.698], [-2.745, 8.202, 22.776], [-9.341, 6.387, 22.782], [-5.739, 8.721, 22.757], [-0.58, 1.438, 22.846], [-8.851, 9.439, 22.811]]}, "structure_relaxed_in_r2scan": {"lattice_angstrom": [[3.921, 5.545, 0.0], [-11.762, 5.545, 0.0], [-2.675, 1.443, 42.482]], "species": ["Ir", "Ir", "Ir", "Ir", "Ir", "Ir", "Ir", "Ir", "Ir", "Ga", "Ga", "Ga", "Ga", "Ga", "Ga", "Ga", "Ga", "Ga", "Ir", "Ir", "Ir", "Ir", "Si", "Ge", "Ir", "Ir", "Ge", "Si", "Ge", "Ge", "Si", "Si", "Ir", "Ir", "Si", "Ge", "Si", "Ge", "Si", "Ge", "Si", "Ge", "Si", "Ge", "Ge", "Si", "Si", "Ge", "Ge", "Si", "Si", "Si", "Ge", "Ge", "Si", "Ge", "Ge", "Si", "Si", "Si", "Si", "Si", "Ge", "Ge", "Ge", "Ge", "Si", "Si", "Si", "Si", "Ge", "Ge", "Ge", "Ge", "Si", "Si", "Si", "Si", "Ge", "Ge", "Ge", "Ge", "Si", "Si", "Si", "Si", "Ge", "Ge", "Ge", "Ge", "Si", "Si", "Si", "Si", "Ge", "Ge", "Ge", "Ge", "Si", "Si", "Si", "Si", "Ge", "Ge", "Ge", "Ge", "Si", "Si", "Si", "Si", "Ge", "Ge", "Ge", "Ge", "Ge", "Ge", "Si", "Ge", "Ge", "Si", "Si", "Si", "Si", "Si", "Ge", "Ge", "Si", "Ge", "Si", "Ge", "Ge", "Ge", "Si", "Si", "Ge", "Ge", "Si", "Si", "Ir", "Ir", "Ir", "Ge", "Si", "Ir", "Ge", "Ir", "Ir", "Ge", "Si", "Si", "Si", "Ge", "Ir", "Ir", "Ga", "Ga", "Ga", "Ga", "Ga", "Ga", "Ga", "Ga", "Ga", "Ir", "Ir", "Ir", "Ir", "Ir", "Ir", "Ir", "Ir", "Ir", "Ga", "Ga", "Ga", "Ga", "Ga", "Ga", "Ga", "Ga", "Ga", "Ir", "Ir", "Ir", "Ir", "Ir", "Ir", "Ir", "Ir", "Ir", "Ga", "Ga", "Ga", "Ga", "Ga", "Ga", "Ga", "Ga", "Ga"], "cartesian_positions_angstrom": [[-5.404, 3.286, -18.497], [-4.828, 6.276, -18.346], [-1.586, 5.148, -18.351], [-7.888, 6.821, -18.208], [-4.46, 9.362, -18.255], [0.881, 1.709, -18.176], [-2.133, 2.153, -18.23], [-7.429, 9.836, -18.065], [1.33, 4.7, -17.91], [-0.154, 6.791, -17.002], [-3.446, 4.191, -17.008], [-3.238, 7.535, -16.885], [-6.011, 7.834, -16.694], [-9.232, 8.645, -16.468], [-9.658, 5.514, -16.623], [-6.483, 5.023, -16.69], [-0.477, 3.376, -16.569], [-0.901, 0.561, -16.539], [-5.231, 3.1, -15.642], [-2.01, 5.808, -15.492], [-7.985, 6.83, -15.296], [-4.369, 9.334, -15.264], [-4.182, 4.996, -14.641], [-6.749, 8.909, -14.371], [0.753, 4.253, -14.361], [-0.648, 1.767, -14.29], [0.028, 6.542, -14.208], [-1.677, 3.955, -14.174], [-9.996, 7.485, -13.935], [-3.083, 7.521, -13.96], [2.948, 5.073, -13.704], [-7.402, 5.295, -13.616], [-5.509, 6.759, -13.634], [-3.607, 3.102, -13.202], [-1.676, 2.4, -12.052], [-4.562, 5.037, -12.035], [-1.868, 8.245, -11.959], [0.176, 3.962, -11.855], [-5.816, 8.253, -11.77], [-7.858, 9.614, -11.648], [-9.684, 8.094, -11.599], [-7.78, 4.18, -11.566], [0.021, 5.511, -9.951], [-1.924, 6.952, -9.912], [-1.915, 1.326, -9.894], [-3.988, 5.695, -9.788], [-7.841, 11.011, -9.709], [-9.777, 6.778, -9.658], [-5.915, 7.078, -9.675], [-7.753, 5.548, -9.641], [-1.944, 2.763, -7.943], [-1.925, 8.276, -7.878], [0.011, 4.161, -7.93], [-3.909, 4.153, -7.922], [1.95, 2.744, -7.81], [-7.864, 9.68, -7.753], [-7.783, 4.133, -7.75], [-5.874, 8.381, -7.726], [-7.821, 5.555, -5.845], [-3.898, 5.521, -5.914], [-0.029, 0.021, -5.852], [0.011, 5.521, -5.919], [-5.853, 6.918, -5.851], [-1.934, 6.917, -5.896], [-9.809, 6.918, -5.857], [-1.977, 1.417, -5.919], [-5.881, 8.317, -3.921], [-5.881, 2.772, -3.921], [1.96, 2.772, -3.921], [-1.96, 2.772, -3.921], [-7.841, 4.158, -3.921], [-3.921, 4.158, -3.921], [-7.841, 9.703, -3.921], [0.0, 4.158, -3.921], [-7.841, 5.545, -1.96], [-3.921, 5.545, -1.96], [0.0, 0.0, -1.96], [0.0, 5.545, -1.96], [-5.881, 6.931, -1.96], [-1.96, 6.931, -1.96], [-9.802, 6.931, -1.96], [-1.96, 1.386, -1.96], [-5.881, 8.317, 0.0], [-5.881, 2.772, 0.0], [1.96, 2.772, 0.0], [-1.96, 2.772, 0.0], [-7.841, 4.158, 0.0], [-3.921, 4.158, 0.0], [-7.841, 9.703, 0.0], [0.0, 4.158, 0.0], [-7.841, 5.545, 1.96], [-3.921, 5.545, 1.96], [0.0, 0.0, 1.96], [0.0, 5.545, 1.96], [-5.881, 6.931, 1.96], [-1.96, 6.931, 1.96], [-9.802, 6.931, 1.96], [-1.96, 1.386, 1.96], [-5.881, 8.317, 3.921], [-5.881, 2.772, 3.921], [1.96, 2.772, 3.921], [-1.96, 2.772, 3.921], [-7.841, 4.158, 3.921], [-3.921, 4.158, 3.921], [-7.841, 9.703, 3.921], [0.0, 4.158, 3.921], [-7.849, 5.533, 5.903], [-3.915, 5.572, 5.88], [-0.01, 0.011, 5.854], [-0.004, 5.531, 5.852], [-5.888, 6.939, 5.912], [-1.949, 6.952, 5.881], [-9.796, 6.924, 5.892], [-1.983, 1.392, 5.899], [-0.001, 4.063, 7.732], [-7.839, 9.699, 7.779], [-5.862, 2.849, 7.805], [-7.864, 4.156, 7.889], [-3.916, 4.254, 7.876], [-2.014, 2.788, 7.868], [-9.767, 8.268, 7.89], [-5.907, 8.296, 7.916], [-0.042, 5.509, 9.57], [3.895, 5.62, 9.645], [-1.91, 7.002, 9.713], [-2.03, 1.361, 9.803], [-3.889, 5.68, 9.837], [-9.772, 6.883, 9.908], [-7.8, 5.424, 9.946], [-5.928, 6.953, 9.958], [-7.993, 9.731, 11.481], [-0.057, 4.226, 11.568], [-1.285, 7.994, 11.797], [1.858, 2.795, 11.897], [-3.948, 4.519, 11.912], [-7.992, 4.042, 12.039], [-6.154, 8.279, 12.015], [-2.344, 1.674, 12.214], [-0.422, 6.22, 13.146], [2.26, 5.185, 13.233], [-1.801, 3.718, 13.254], [-8.576, 5.862, 13.682], [-5.539, 5.192, 13.844], [-2.356, 8.412, 13.894], [-2.754, 5.82, 13.966], [-6.652, 7.471, 14.144], [-9.602, 8.006, 14.244], [-0.449, 1.666, 14.216], [-7.788, 9.624, 14.334], [0.342, 4.152, 14.433], [-4.537, 8.658, 14.658], [-3.703, 2.602, 14.486], [-9.832, 4.71, 15.551], [-4.446, 6.468, 15.557], [-2.439, 7.875, 16.623], [-0.563, 1.466, 16.711], [-9.167, 6.772, 16.698], [-0.094, 4.462, 16.752], [-8.877, 9.444, 16.696], [-3.511, 1.882, 16.813], [-6.099, 5.272, 16.936], [-3.118, 4.847, 16.903], [-5.58, 8.333, 17.102], [1.666, 5.682, 18.202], [-7.192, 10.815, 18.15], [-1.795, 3.163, 18.26], [-1.287, 6.122, 18.232], [-8.194, 4.889, 18.213], [1.125, 2.726, 18.327], [-4.849, 3.511, 18.346], [-7.677, 7.906, 18.387], [-4.162, 6.663, 18.432], [-3.084, 4.864, 19.806], [-3.564, 1.851, 19.799], [-0.096, 4.456, 19.799], [-6.291, 5.996, 19.676], [-2.971, 8.462, 19.732], [-9.375, 6.53, 19.744], [-5.788, 8.97, 19.742], [-0.56, 1.405, 19.753], [-8.874, 9.567, 19.79], [-4.856, 3.513, 21.276], [-1.308, 6.1, 21.354], [-1.816, 3.145, 21.29], [-8.091, 4.821, 21.133], [-4.23, 6.608, 21.239], [-7.162, 10.834, 21.261], [-7.515, 7.861, 21.264], [1.642, 5.704, 21.325], [1.16, 2.724, 21.338], [-3.07, 4.878, 22.784], [-3.593, 1.856, 22.868], [-0.101, 4.486, 22.905], [-6.144, 5.659, 22.59], [-2.8, 8.187, 22.686], [-9.311, 6.505, 22.726], [-5.551, 8.622, 22.653], [-0.573, 1.437, 22.823], [-8.822, 9.51, 22.811]]}}, {"contact_face": "(111)", "contact_strains_percent": [5.8, 3.6], "area_angstrom2": 87.0, "formula": "Ga35Ge51Ir43Si52", "electron_barrier_eV": 0.84, "hole_barrier_eV": 0.2, "interface_energy_J_per_m2": 0.16, "rough_electron_barriers_at_the_semiconductors_upper_and_lower_faces_from_the_field_in_its_middle_eV": [0.66, 1.01], "depth_of_the_deepest_atom_whose_bonding_differs_from_the_bulks_angstrom": 3.7, "k_mesh": [4, 2, 1], "largest_force_eV_per_angstrom": 0.1, "relaxation_settled": true, "thickest_mixed_layer_angstrom": 1.7, "contact_atoms": 78, "contact_atoms_over_3.6_angstrom_from_the_semiconductors": 41, "structure_from_the_learned_potential": {"lattice_angstrom": [[-7.841, 0.0, 0.0], [-3.921, -11.089, 0.0], [-1.003, 3.445, 38.104]], "species": ["Ga", "Ga", "Ga", "Ga", "Ga", "Ir", "Ir", "Ir", "Ir", "Ga", "Ga", "Ga", "Ga", "Ga", "Ir", "Si", "Si", "Si", "Ge", "Ir", "Ir", "Si", "Ir", "Ir", "Ir", "Ir", "Ge", "Ge", "Si", "Si", "Ge", "Si", "Ge", "Si", "Ge", "Ge", "Ge", "Ge", "Si", "Ge", "Si", "Si", "Ge", "Si", "Si", "Si", "Si", "Si", "Ge", "Ge", "Ge", "Ge", "Si", "Si", "Si", "Si", "Ge", "Ge", "Ge", "Ge", "Si", "Si", "Si", "Si", "Ge", "Ge", "Ge", "Ge", "Si", "Si", "Si", "Si", "Ge", "Ge", "Ge", "Ge", "Si", "Si", "Si", "Si", "Ge", "Ge", "Ge", "Ge", "Si", "Si", "Si", "Si", "Ge", "Ge", "Ge", "Ge", "Si", "Si", "Si", "Si", "Ge", "Ge", "Ge", "Ge", "Ge", "Ge", "Si", "Si", "Ge", "Si", "Si", "Ge", "Si", "Ge", "Ge", "Si", "Ge", "Si", "Ge", "Si", "Ir", "Ge", "Ge", "Ir", "Ge", "Ir", "Ir", "Ir", "Ir", "Si", "Ge", "Si", "Si", "Si", "Ir", "Ir", "Ga", "Ga", "Ga", "Ga", "Ga", "Ir", "Ir", "Ir", "Ir", "Ga", "Ga", "Ga", "Ga", "Ga", "Ir", "Ir", "Ir", "Ir", "Ir", "Ga", "Ga", "Ga", "Ga", "Ga", "Ir", "Ir", "Ir", "Ir", "Ir", "Ga", "Ga", "Ga", "Ga", "Ga", "Ir", "Ir", "Ir", "Ir", "Ir", "Ga", "Ga", "Ga", "Ga", "Ga", "Ir", "Ir", "Ir", "Ir", "Ir"], "cartesian_positions_angstrom": [[-7.235, -9.474, -15.489], [-3.215, -3.097, -15.518], [-3.296, -7.432, -15.34], [-7.562, -0.887, -15.369], [-7.286, -5.128, -15.276], [-4.734, -5.256, -14.812], [-4.382, -9.728, -14.577], [-8.377, -7.356, -14.474], [-8.712, -3.104, -14.561], [-5.344, -2.048, -13.984], [-2.525, -0.44, -13.93], [-5.84, -7.447, -13.888], [-9.681, -9.819, -13.708], [-2.044, -5.441, -13.741], [-3.385, -3.422, -13.065], [-5.533, -4.47, -12.713], [-1.353, -2.134, -12.39], [-3.942, -8.778, -12.386], [-7.781, -6.273, -12.08], [-4.005, -6.2, -12.24], [-4.278, -0.761, -12.124], [-7.84, -9.576, -11.786], [-5.179, -10.835, -11.853], [-7.558, -3.754, -11.743], [-9.584, -8.024, -11.763], [-6.071, -8.042, -11.46], [-6.722, -1.364, -11.505], [-3.92, -2.911, -10.756], [-2.53, -6.199, -10.412], [-5.116, -6.285, -10.146], [-1.664, -3.909, -10.056], [-11.651, -11.024, -9.857], [-6.015, -4.056, -9.83], [-4.116, -0.077, -9.781], [-9.827, -9.478, -9.723], [-6.061, -9.766, -9.662], [-3.891, -6.934, -7.951], [-7.86, -1.313, -7.855], [-1.893, -2.797, -7.891], [-7.782, -6.723, -8.041], [-5.914, -8.283, -7.78], [-5.973, -2.789, -7.795], [-3.947, -1.489, -7.816], [-9.682, -8.192, -7.762], [-7.836, -5.6, -5.913], [-3.924, -5.528, -5.955], [-3.926, -0.015, -5.898], [-0.001, 0.024, -5.872], [-9.793, -9.689, -5.877], [-5.888, -9.71, -5.854], [-5.914, -4.179, -5.857], [-1.925, -4.167, -5.903], [-5.881, -2.772, -3.921], [-1.96, -2.772, -3.921], [-5.881, -8.317, -3.921], [-9.802, -8.317, -3.921], [-7.841, -6.931, -3.921], [-3.921, -6.931, -3.921], [-3.921, -1.386, -3.921], [-7.841, -1.386, -3.921], [-3.921, 0.0, -1.96], [0.0, 0.0, -1.96], [-3.921, -5.545, -1.96], [-7.841, -5.545, -1.96], [-5.881, -4.158, -1.96], [-1.96, -4.158, -1.96], [-5.881, -9.703, -1.96], [-9.802, -9.703, -1.96], [-5.881, -8.317, 0.0], [-9.802, -8.317, 0.0], [-1.96, -2.772, 0.0], [-5.881, -2.772, 0.0], [-3.921, -1.386, 0.0], [-7.841, -1.386, 0.0], [-3.921, -6.931, 0.0], [-7.841, -6.931, 0.0], [-3.921, -5.545, 1.96], [-7.841, -5.545, 1.96], [0.0, 0.0, 1.96], [-3.921, 0.0, 1.96], [-5.881, -9.703, 1.96], [-9.802, -9.703, 1.96], [-1.96, -4.158, 1.96], [-5.881, -4.158, 1.96], [-1.96, -2.772, 3.921], [-5.881, -2.772, 3.921], [-9.802, -8.317, 3.921], [-5.881, -8.317, 3.921], [-3.921, -6.931, 3.921], [-7.841, -6.931, 3.921], [-7.841, -1.386, 3.921], [-3.921, -1.386, 3.921], [-0.008, -0.032, 5.937], [-3.938, 0.028, 5.836], [-7.841, -5.564, 5.905], [-3.918, -5.558, 5.917], [-1.948, -4.14, 5.966], [-5.889, -4.167, 5.854], [-9.824, -9.728, 5.835], [-5.881, -9.72, 5.874], [-3.93, -7.063, 7.801], [-3.949, -1.337, 7.765], [-5.883, -2.764, 7.79], [-9.77, -8.346, 7.773], [-7.842, -6.97, 7.853], [-1.954, -2.606, 7.892], [-5.897, -8.422, 7.886], [-7.775, -1.287, 8.023], [-6.001, -4.352, 9.475], [-9.535, -9.715, 9.704], [-5.86, -9.944, 9.795], [-7.934, -5.609, 9.84], [-4.095, -5.812, 9.87], [-3.866, -0.266, 9.943], [-2.485, -3.171, 10.176], [-7.601, -0.048, 10.277], [-2.037, -5.227, 11.238], [-6.508, -6.887, 11.404], [-5.884, -3.301, 11.537], [-7.7, -9.148, 11.538], [-9.562, -7.584, 11.594], [-3.798, -1.832, 11.759], [-10.758, -9.6, 11.994], [-4.148, -7.007, 12.134], [-6.904, -1.269, 12.234], [-5.192, -9.132, 12.394], [-1.425, -1.388, 12.427], [-3.863, -4.345, 12.772], [-8.898, -10.969, 12.854], [-8.397, -5.269, 12.982], [-6.11, -5.279, 13.295], [-6.557, -10.662, 13.548], [-7.71, -8.418, 14.083], [-6.924, -3.112, 14.084], [-11.135, -10.595, 14.282], [-3.455, -1.883, 14.309], [-3.194, -6.511, 14.346], [-0.883, -1.55, 14.942], [-8.411, -6.236, 15.094], [-4.35, -4.026, 15.181], [-8.718, -10.538, 15.302], [-1.804, -3.95, 15.68], [-5.905, -6.039, 15.786], [-5.791, -10.326, 15.875], [-9.71, -8.348, 16.069], [-5.714, -1.688, 15.956], [-11.19, -10.434, 16.808], [-7.058, -8.262, 16.792], [-3.071, -6.189, 16.799], [-7.202, -3.688, 16.652], [-3.146, -1.709, 16.833], [-4.493, -8.25, 17.412], [-8.373, -6.044, 17.602], [-4.379, -3.888, 17.655], [-0.578, -1.598, 17.546], [-8.322, -10.532, 17.718], [-5.784, -1.615, 18.458], [-5.796, -10.518, 18.467], [-9.738, -8.282, 18.603], [-5.676, -6.101, 18.391], [-1.785, -3.866, 18.449], [-11.005, -10.507, 19.341], [-7.056, -8.287, 19.264], [-3.109, -6.091, 19.339], [-7.009, -3.901, 19.179], [-3.139, -1.649, 19.299], [-4.424, -3.929, 20.125], [-0.472, -1.639, 20.098], [-8.49, -10.39, 20.189], [-4.465, -8.315, 20.108], [-8.32, -6.09, 20.073], [-5.703, -1.647, 20.888], [-5.74, -10.603, 20.99], [-9.725, -8.327, 21.244], [-5.671, -6.095, 20.982], [-1.714, -3.923, 21.005], [-2.942, -6.086, 21.863], [-7.002, -3.909, 21.695], [-3.018, -1.863, 21.738], [-11.062, -10.507, 21.928], [-7.076, -8.246, 21.767]]}, "structure_relaxed_in_r2scan": {"lattice_angstrom": [[-7.841, 0.0, 0.0], [-3.921, -11.089, 0.0], [-1.035, 3.495, 38.105]], "species": ["Ga", "Ga", "Ga", "Ga", "Ga", "Ir", "Ir", "Ir", "Ir", "Ga", "Ga", "Ga", "Ga", "Ga", "Ir", "Si", "Si", "Si", "Ge", "Ir", "Ir", "Si", "Ir", "Ir", "Ir", "Ir", "Ge", "Ge", "Si", "Si", "Ge", "Si", "Ge", "Si", "Ge", "Ge", "Ge", "Ge", "Si", "Ge", "Si", "Si", "Ge", "Si", "Si", "Si", "Si", "Si", "Ge", "Ge", "Ge", "Ge", "Si", "Si", "Si", "Si", "Ge", "Ge", "Ge", "Ge", "Si", "Si", "Si", "Si", "Ge", "Ge", "Ge", "Ge", "Si", "Si", "Si", "Si", "Ge", "Ge", "Ge", "Ge", "Si", "Si", "Si", "Si", "Ge", "Ge", "Ge", "Ge", "Si", "Si", "Si", "Si", "Ge", "Ge", "Ge", "Ge", "Si", "Si", "Si", "Si", "Ge", "Ge", "Ge", "Ge", "Ge", "Ge", "Si", "Si", "Ge", "Si", "Si", "Ge", "Si", "Ge", "Ge", "Si", "Ge", "Si", "Ge", "Si", "Ir", "Ge", "Ge", "Ir", "Ge", "Ir", "Ir", "Ir", "Ir", "Si", "Ge", "Si", "Si", "Si", "Ir", "Ir", "Ga", "Ga", "Ga", "Ga", "Ga", "Ir", "Ir", "Ir", "Ir", "Ga", "Ga", "Ga", "Ga", "Ga", "Ir", "Ir", "Ir", "Ir", "Ir", "Ga", "Ga", "Ga", "Ga", "Ga", "Ir", "Ir", "Ir", "Ir", "Ir", "Ga", "Ga", "Ga", "Ga", "Ga", "Ir", "Ir", "Ir", "Ir", "Ir", "Ga", "Ga", "Ga", "Ga", "Ga", "Ir", "Ir", "Ir", "Ir", "Ir"], "cartesian_positions_angstrom": [[-7.304, -9.508, -15.524], [-3.245, -3.025, -15.515], [-3.275, -7.44, -15.315], [-7.58, -0.963, -15.318], [-7.261, -5.136, -15.268], [-4.726, -5.312, -14.827], [-4.32, -9.757, -14.56], [-8.41, -7.328, -14.547], [-8.745, -3.166, -14.516], [-5.344, -1.99, -14.028], [-2.508, -0.43, -13.931], [-5.854, -7.484, -13.88], [-9.661, -9.872, -13.718], [-2.024, -5.408, -13.71], [-3.457, -3.417, -13.114], [-5.53, -4.493, -12.723], [-1.387, -2.175, -12.341], [-3.925, -8.794, -12.382], [-7.784, -6.3, -12.088], [-3.985, -6.214, -12.235], [-4.278, -0.765, -12.154], [-7.782, -9.617, -11.823], [-5.216, -10.822, -11.883], [-7.578, -3.814, -11.758], [-9.542, -8.057, -11.766], [-6.048, -8.045, -11.454], [-6.712, -1.44, -11.518], [-3.866, -2.886, -10.753], [-2.484, -6.201, -10.416], [-5.094, -6.288, -10.116], [-1.627, -3.943, -10.005], [-11.656, -11.06, -9.894], [-5.976, -4.039, -9.849], [-4.118, -0.074, -9.77], [-9.841, -9.502, -9.727], [-6.05, -9.8, -9.634], [-3.902, -6.937, -7.938], [-7.852, -1.312, -7.856], [-1.882, -2.799, -7.859], [-7.814, -6.723, -8.046], [-5.928, -8.271, -7.775], [-5.977, -2.804, -7.786], [-3.951, -1.498, -7.821], [-9.699, -8.214, -7.765], [-7.841, -5.61, -5.913], [-3.93, -5.523, -5.941], [-3.924, -0.016, -5.897], [0.005, 0.028, -5.873], [-9.793, -9.688, -5.876], [-5.886, -9.71, -5.856], [-5.925, -4.188, -5.845], [-1.927, -4.177, -5.882], [-5.881, -2.772, -3.921], [-1.96, -2.772, -3.921], [-5.881, -8.317, -3.921], [-9.802, -8.317, -3.921], [-7.841, -6.931, -3.921], [-3.921, -6.931, -3.921], [-3.921, -1.386, -3.921], [-7.841, -1.386, -3.921], [-3.921, 0.0, -1.96], [0.0, 0.0, -1.96], [-3.921, -5.545, -1.96], [-7.841, -5.545, -1.96], [-5.881, -4.158, -1.96], [-1.96, -4.158, -1.96], [-5.881, -9.703, -1.96], [-9.802, -9.703, -1.96], [-5.881, -8.317, 0.0], [-9.802, -8.317, 0.0], [-1.96, -2.772, 0.0], [-5.881, -2.772, 0.0], [-3.921, -1.386, 0.0], [-7.841, -1.386, 0.0], [-3.921, -6.931, 0.0], [-7.841, -6.931, 0.0], [-3.921, -5.545, 1.96], [-7.841, -5.545, 1.96], [0.0, 0.0, 1.96], [-3.921, 0.0, 1.96], [-5.881, -9.703, 1.96], [-9.802, -9.703, 1.96], [-1.96, -4.158, 1.96], [-5.881, -4.158, 1.96], [-1.96, -2.772, 3.921], [-5.881, -2.772, 3.921], [-9.802, -8.317, 3.921], [-5.881, -8.317, 3.921], [-3.921, -6.931, 3.921], [-7.841, -6.931, 3.921], [-7.841, -1.386, 3.921], [-3.921, -1.386, 3.921], [0.006, -0.02, 5.922], [-3.928, 0.042, 5.821], [-7.818, -5.557, 5.902], [-3.908, -5.558, 5.914], [-1.937, -4.148, 5.957], [-5.867, -4.15, 5.865], [-9.813, -9.723, 5.828], [-5.868, -9.723, 5.86], [-3.906, -7.07, 7.793], [-3.905, -1.302, 7.758], [-5.853, -2.748, 7.82], [-9.737, -8.352, 7.759], [-7.81, -6.962, 7.847], [-1.941, -2.627, 7.893], [-5.877, -8.43, 7.869], [-7.763, -1.286, 8.001], [-5.993, -4.379, 9.47], [-9.556, -9.75, 9.67], [-5.842, -9.936, 9.799], [-7.926, -5.645, 9.852], [-4.123, -5.887, 9.886], [-3.898, -0.294, 9.995], [-2.561, -3.254, 10.152], [-7.608, -0.088, 10.24], [-2.046, -5.275, 11.243], [-6.516, -6.912, 11.395], [-5.891, -3.328, 11.526], [-7.696, -9.214, 11.521], [-9.584, -7.636, 11.552], [-3.792, -1.863, 11.784], [-10.816, -9.626, 11.959], [-4.176, -7.0, 12.181], [-6.885, -1.296, 12.196], [-5.2, -9.134, 12.486], [-1.403, -1.399, 12.429], [-3.898, -4.389, 12.794], [-8.903, -11.001, 12.874], [-8.437, -5.303, 12.992], [-6.162, -5.309, 13.312], [-6.544, -10.711, 13.579], [-7.773, -8.434, 14.036], [-6.905, -3.118, 14.095], [-11.114, -10.62, 14.263], [-3.318, -2.017, 14.28], [-3.297, -6.504, 14.405], [-0.834, -1.581, 14.998], [-8.446, -6.275, 15.094], [-4.438, -4.007, 15.201], [-8.74, -10.465, 15.284], [-1.801, -3.961, 15.707], [-5.982, -6.056, 15.796], [-5.807, -10.335, 15.892], [-9.756, -8.342, 16.06], [-5.712, -1.672, 15.909], [-11.233, -10.428, 16.811], [-7.072, -8.295, 16.828], [-3.034, -6.161, 16.839], [-7.132, -3.79, 16.737], [-3.196, -1.679, 16.812], [-4.52, -8.236, 17.452], [-8.373, -6.054, 17.594], [-4.384, -3.906, 17.662], [-0.588, -1.622, 17.547], [-8.338, -10.518, 17.692], [-5.782, -1.615, 18.415], [-5.835, -10.535, 18.503], [-9.757, -8.335, 18.607], [-5.73, -6.059, 18.392], [-1.806, -3.845, 18.448], [-11.028, -10.496, 19.33], [-7.091, -8.292, 19.29], [-3.133, -6.104, 19.335], [-7.045, -3.863, 19.226], [-3.145, -1.669, 19.281], [-4.45, -3.901, 20.152], [-0.484, -1.621, 20.111], [-8.438, -10.518, 20.169], [-4.514, -8.276, 20.132], [-8.337, -6.079, 20.053], [-5.764, -1.657, 20.876], [-5.743, -10.57, 21.032], [-9.728, -8.297, 21.204], [-5.688, -6.073, 21.002], [-1.779, -3.858, 20.99], [-2.986, -6.028, 21.82], [-7.063, -3.925, 21.719], [-3.088, -1.746, 21.734], [-11.058, -10.488, 21.893], [-7.096, -8.205, 21.784]]}}], "notes_on_the_results": {"notes": ["the chemical potentials given are in the middle of the range that the two crystals allow; the search could add or remove atoms at those, as if from a reservoir, and the interface energy includes what that gained; had the two crystals been their only source, with pure elements left over, the same cells would give about 0.6 J/m², or less if those elements reacted in turn", "at hole barriers under 0.13 eV the Fermi level is inside r²SCAN's own valence band, whose holes may hold the barrier up", "in 3 of its 4 cells the two crystals have mixed, so the interface isn't abrupt: the barrier there is that of the mixed layer found, and not of the contact's own crystal and face, and the interface energy includes the heat of that reaction, as far as this thin cell and short search let it go"]}, "run_times": ["structure search with the learned potential PET-MAD, 6 runs (96 to 237 atoms): 455 to 1,116 s each on 16 vCPUs (AMD EPYC).", "r²SCAN relaxation in our DFT code (237 atoms): 1,462 s on 60 vCPUs (AMD EPYC).", "r²SCAN single point in our DFT code (237 atoms): 602 s on 60 vCPUs (AMD EPYC).", "r²SCAN relaxation in our DFT code, 3 runs (181 to 199 atoms): 296 to 828 s each on 16 vCPUs (AMD EPYC, Intel Xeon).", "r²SCAN single point in our DFT code, 2 runs (186 to 199 atoms): 214 to 225 s each on 60 vCPUs (AMD EPYC).", "r²SCAN single point in our DFT code (181 atoms): 238 s on 16 vCPUs (AMD EPYC)."]}